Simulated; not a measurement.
{"formula": "Sc2TiO5", "space_group": "Cmc2_1", "property": "Pockels effect", "method": {"name": "r²SCAN perturbation theory for χ⁽²⁾, the Raman tensors, the Born charges and the vibrations at Γ, in a clamped cell at 0 K and at low optical frequency", "program": "The DFT code, with our own scripts for combining those by Veithen, Gonze and Ghosez's formula", "known_error": "In our tests on ten bulk crystals with gaps over 1.5 eV in r²SCAN, a main entry was typically 16% from the measured one and 0.6 to 1.3 times it, but three or four times off against films of AlN and GaN, and other entries were rougher."}, "notes": ["r is in Voigt's notation, with x, y and z along a, b and c. Symmetry gives the entries that aren't listed, and all change sign in the inverted crystal.", "Each largest value is over all polarisations of the light and directions of the field. The field's sense, which isn't given, is the one that makes r positive, and its parts' signs follow that.", "A field E changes the refractive index n by −n³rE/2.", "The remaining notes are on the crystal's structure and ground state.", "In a wide-gap oxide of Ti, V, Nb, Ta, Mo or W, the gap in r²SCAN is typically 0 to 15% below the measured edge of absorption, by our tests."], "structure": {"cell": {"a": 3.844, "b": 10.14, "c": 10.242}, "sites": [["Sc", "4a", 0, 0.1372, 0], ["Sc", "4a", 0, 0.1943, 0.3129], ["Ti", "4a", 0, 0.1331, 0.6226], ["O", "4a", 0, 0.0371, 0.1824], ["O", "4a", 0, 0.0539, 0.455], ["O", "4a", 0, 0.2289, 0.8049], ["O", "4a", 0, 0.3008, 0.4957], ["O", "4a", 0, 0.3148, 0.1332]], "relaxed_in": "r²SCAN", "starting_structure": "a calculated one from the Materials Project"}, "values": {"largest_r_pm_per_V": 3.65, "largest_n3r_pm_per_V": 33.2, "largest_n3r_over_the_permittivity_along_the_field_pm_per_V": 1.54, "of_the_largest_r": {"light_polarised": "at θ = 44° from z and φ = 0° from x", "field": "at θ = 72° from z and φ = 0° from x", "electrons_part_pm_per_V": 0.36, "ions_part_pm_per_V": 3.29, "clamped_permittivity_along_the_field": 21.6, "vibrations_that_give_most": [{"frequency_cm-1": 166, "part_pm_per_V": 2.19, "kinetic_energy": "68% on Ti and 24% on Sc"}, {"frequency_cm-1": 322, "part_pm_per_V": 0.54, "kinetic_energy": "64% on O, 24% on Sc and 12% on Ti"}]}, "r_pm_per_V": {"r51": -3.47, "r33": -1.5, "r13": -0.76, "r42": 0.2, "r23": -0.19}, "electrons_parts_pm_per_V": {"r51": -0.25, "r33": -0.52, "r13": -0.25, "r42": -0.03, "r23": -0.03}, "ions_parts_pm_per_V": {"r51": -3.21, "r33": -0.98, "r13": -0.51, "r42": 0.22, "r23": -0.17}, "refractive_indices_for_light_polarised": {"along a": 2.103, "along b": 2.112, "along c": 2.075}}, "ground_state": {"method": "r²SCAN", "program": "dft", "energy_above_hull_meV_per_atom": 0, "magnetic_order": "none"}, "notes_on_the_results": {"notes": ["The electrons' response keeps r²SCAN's own gap, which is about 3.7 eV on its k-mesh, though a mesh can miss the band edges. The cell is clamped, as above its acoustic resonances, so the part that a piezoelectric strain adds is left out.", "The product n³r is largest for about the same light and field as r.", "The ratio of n³r to the clamped permittivity along the field is largest for about the same light and field as r."]}, "run_times": {"this_property": ["r²SCAN DFPT Raman tensors and χ⁽²⁾ with their ground state (16 atoms, 32 k-points, 256-point k-mesh for the field's response in a reduced basis): 23 min on 16 vCPUs (AMD EPYC).", "r²SCAN DFPT Γ-point phonons, permittivity and Born charges with their ground state (16 atoms, 48 k-points, 192-point k-mesh for the field's response in a reduced basis): 4.5 min on 16 vCPUs (AMD EPYC).", "Together these used 7.3 vCPU-hours."]}}